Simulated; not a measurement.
{"formula": "InSbS4", "space_group": "Imma", "property": "Mössbauer parameters", "of": {"nucleus": "121Sb"}, "method": {"name": "r²SCAN", "program": "dft", "known_error": "In our tests its isomer shifts missed 16 measured ones by 0.5 mm/s on average, and its quadrupole couplings missed 83 measured ones of various elements, three of them Sb's, by 10% in the median."}, "notes": ["The parameters are for atoms at rest. Velocities are for the γ ray of 37.13 keV. The coupling is eQVzz, for the ground level's tabulated quadrupole moment Q of −543 mb (Stone, IAEA, INDC(NDS)-0833, 2021).", "The isomer shift is against InSb, from the density at the nucleus by a straight line that is fitted to the measured shifts of 16 sites. In our tests that line put InSb itself at +0.47 mm/s, and not at zero. How well it ranks similar crystals hasn't been tested.", "Spin–orbit coupling is left out, which can move the gradients at and beside In and Sb. In our tests it moved some heavy elements' by next to nothing, and Bi's in Bi₂Se₃ by over half."], "caution": "The crystal's structure or ground state is in some doubt; see the notes after the results.", "structure": {"cell": {"a": 7.284, "b": 7.559, "c": 10.475}, "sites": [["In", "4a", 0, 0, 0], ["Sb", "4c", 0.25, 0.25, 0.25], ["S", "8h", 0, 0.0116, 0.2543], ["S", "8i", 0.249, 0.25, 0.0126]], "relaxed_in": "r²SCAN", "starting_structure": "a calculated one from the Alexandria database"}, "values": {"sites": {"Sb": {"isomer_shift_mm_per_s": 2.76, "quadrupole_coupling_mm_per_s": 3.63, "Vzz_1e21_V_per_m2": -8.29, "asymmetry": 0.08, "Vzz_axis": "towards a neighbouring S"}}}, "ground_state": {"method": "r²SCAN", "program": "dft", "energy_above_hull_meV_per_atom": 73, "magnetic_order": "none"}, "notes_on_the_results": {"notes": ["By Löwdin's projections, Sb's valence shell holds 1.39 s and 2.46 p electrons, of which the p orbital along the axis of Vzz holds 0.83 electrons, and the two across it 0.81 each on average. These counts move charge from anions to cations, so they compare only between sites with like neighbours, and to about 0.03 electron. In our tests an imbalance of under 0.2 electron followed the gradient poorly. In a few test crystals an s electron was worth about −19 mm/s of shift, and a p electron +1.", "The remaining notes are on the crystal's structure and ground state.", "In r²SCAN, a gap as narrow as this crystal's is often half the real one, or less."]}, "run_times": {"this_property": ["r²SCAN single point with electric field gradients (12 atoms, 5×5×5 k-mesh): 12 s on 4 vCPUs (AMD EPYC).", "r²SCAN single point (12 atoms, 5×5×5 k-mesh): 16 s on 4 vCPUs (AMD EPYC).", "Together these used 1.9 vCPU-minutes."]}}